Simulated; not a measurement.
{"formula": "Rb3PdF6", "space_group": "P2_1/c", "property": "effective masses", "method": {"name": "r²SCAN without spin–orbit coupling or phonons, as the bare bands' conductivity masses, averaged over each edge's carriers at 300 K", "program": "The DFT code and BoltzTraP2 26.3.1"}, "notes": ["A carrier's mass is the harmonic mean over directions.", "The distance to the next band is the least at one k-point, among the states within 0.1 eV of the edge.", "The moments are held in their order, which a real crystal may have lost at 300 K. Another order, even of nearly the same energy, can halve or double a heavy mass.", "Values are capped at 50 mₑ. A heavier mass is only rough, and the interpolation's noise can make it far too light.", "The remaining notes are on the crystal's structure and ground state.", "r²SCAN can choose the wrong magnetic order, or give one to a crystal that really has none."], "caution": "Some of these results are doubtful; see the notes after them.", "structure": {"cell": {"a": 6.259, "b": 6.222, "c": 11.518, "beta": 122.42}, "sites": [["Rb", "2a", 0, 0, 0], ["Rb", "4e", 0.2566, 0.0095, 0.7501], ["Pd", "2d", 0.5, 0, 0.5], ["F", "4e", 0.2042, 0.1253, 0.4914], ["F", "4e", 0.2952, 0.0042, 0.2741], ["F", "4e", 0.3687, 0.7111, 0.4936]], "relaxed_in": "r²SCAN", "starting_structure": "a calculated one from the Alexandria database"}, "values": {"electron_mass_mₑ": 6.3, "electron_masses_by_direction_mₑ": {"along a": 4.2, "along b": 4.2, "normal to the ab plane": "over 50"}, "electron_density_of_states_mass_mₑ": 4.9, "effective_density_of_conduction_states_at_300_K_per_cm3": 2.7e+20, "distance_to_the_next_conduction_band_of_its_spin_eV": 0.0, "hole_mass_mₑ": "over 50", "hole_masses_by_direction_mₑ": {"along a": "over 50", "along b": "over 50", "normal to the ab plane": "over 50"}, "hole_density_of_states_mass_mₑ": 23, "effective_density_of_valence_states_at_300_K_per_cm3": 2.7e+21, "distance_to_the_next_valence_band_of_its_spin_eV": 0.0}, "ground_state": {"method": "r²SCAN", "program": "dft", "energy_above_hull_meV_per_atom": 14, "magnetic_order": "antiferromagnetic"}, "notes_on_the_results": {"notes": ["Electrons: 4.16 mₑ along a, 4.21 along b and over 100000 normal to the ab plane, with a harmonic mean of 6.28. Their density-of-states mass, with all bands and valleys, is 4.85 mₑ. At the edge's own wavevector, the next band of its spin lies 0.02 eV higher. Among the states within 0.1 eV of the edge, that vertical distance falls to zero.", "Holes: 70 mₑ along a, 70 along b and 340 normal to the ab plane, with a harmonic mean of 95. Their density-of-states mass, with all bands and valleys, is 22.6 mₑ. Two bands of one spin meet at the edge, to within 5 meV.", "The gap of these bands, 1.22 eV, is well under HSE06's, 2.99, so their edges may be other states than the real ones, or have other shapes.", "The magnetic cell is twice as large as the crystal's primitive cell. That folds the bands, so the next band can be the same one, brought from another wavevector.", "The remaining notes are on the crystal's structure and ground state.", "Without a U, the gap in r²SCAN of a compound with moments on an open d shell can be several times too narrow."], "on_the_method": {"known_error": "We have no test on magnets or on bands as narrow as its electrons' and holes', whose masses depend strongly on the functional, and whose real carriers often hop as small polarons."}}, "run_times": {"this_property": ["r²SCAN single point with band energies, 5 runs (40 atoms, 48 k-points, spin-polarised): from 47 s (bands at 1 k-point) to 27 min (bands at 320 k-points) on 16 vCPUs (Intel Xeon), summing to 43 min.", "BoltzTraP2, band interpolation and Boltzmann transport (40 atoms, 12 bands, 67 irreducible k-points): 8 s on 4 vCPUs (AMD EPYC).", "Together these used 11 vCPU-hours."]}}